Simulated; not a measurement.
{"material": "amorphous SiO₂/largely crystalline HfO₂ with an oxide layer of Th, at 3.6×10¹⁴ cations/cm²", "family": "thinner and thicker dipole layers between amorphous silica and largely crystalline hafnia", "design": {"dopant": "Th", "codopant": null, "share": 50, "cations": 4}, "added_cations_1e14_per_cm2": {"Th": 3.63}, "method": "Learned potentials made this structure. NEP89 quenched the two films, and PET-MAD relaxed them, and then, with every mass set to 25 u, melted the middle of the stack at 5000 K, held it at 3200 K for 4.5 ps, cooled it to 1400 K in 9 ps and then to 100 K, and relaxed it. r²SCAN at 500 eV (PAW, Γ point, dipole correction) then relaxed it for up to 12 steps, towards 0.12 eV/Å. Atoms tagged 0 stayed where the potentials put them, and those tagged 2 moved as one body. The undoped stacks' and crystalline oxides' values were calculated beforehand in the DFT code, with the same PAW files. A threshold shift is the vacuum step of a blank, which is the same stack with a layer of HfO₂, less this stack's. The blank's layer has as many cations as this one. What HSE06 adds to the blank is taken from a blank with eight. No cell was tested for whether bonds still join the silica to the hafnia.", "check_against_measurements": "At this dose the method failed its check. With La, Al and Y, mean shifts from the blank were 0.165 V off, where predicting no shift gives 0.166, though the three came out in the measured order. From the stack with no layer, which wasn't the check's zero, they were 0.05 V off. The measured values were interpolated or scaled from other doses, and the other elements and quantities are unchecked at this one. No measured shift was compared for Th.", "limits": "There is no silicon channel, gate metal or fixed charge, and the layer was put at the interface by hand. The potentials have no explicit long-range electrostatics. PET-MAD's energies favour large dipoles more than r²SCAN's do, so it probably exaggerates differences between layers. The slab's free faces can set its gap. The melt's height is fixed by an assumed volume for each oxide, which the added thickness mostly repeats.", "note": "This is one small glass. Its step scatters from glass to glass by 0.6 to 1.2 V, depending on the layer, so only the mean of many is a prediction. A state's shares are as the DFT code divides it among the atoms, and another division would give other shares.", "zero_of_the_shifts": "The blank only adds HfO₂ to HfO₂, which should shift nothing, yet its vacuum step lies 0.21 ± 0.05 V from that of the stack with no layer, for an unknown cause. So the zero of these shifts is unsure by about that much, and those from the blank were mostly more negative than the measured ones.", "threshold_shift_of_all_cells_V": {"mean": -0.391, "standard_error": 0.071, "cells": 128, "mean_from_the_stack_with_no_layer": -0.178}, "r2SCAN": {"vacuum_step_hafnia_less_silica_eV": -1.735, "slab_gap_eV": 4.324, "highest_filled_state_shares": {"Si": 0.03, "O": 0.95, "Hf": 0.01, "Th": 0.02}, "lowest_empty_state_shares": {"Si": 0.0, "O": 0.39, "Hf": 0.61, "Th": 0.0}, "threshold_shift_V": -0.009, "largest_force_left_eV_per_angstrom": 0.06, "dopants": {"Th": {"effective_coordination_number": 6.05, "oxygen_bond_angstrom": 2.348, "share_of_its_oxygens_on_Si": 0.54, "share_of_its_oxygens_on_Hf": 0.58}}, "Si_O_Si_bridges": 42, "oxygens_on_one_Si": 12, "O_O_bonds": 0}, "structure_from_the_learned_potentials": {"cell_angstrom": [10.5, 10.5, 28.0], "elements": "Si O O O O O O Si O Si O O Si O Si Si O O O O O O O Si O Si Si Si O Si O O Si O Si O O O Si Si O O O O O O Si Si O O O O O O Si Si O O O O O Si Si O O O O Si O Si O Si O Hf Hf O Hf Hf Hf O O Hf Hf O O Hf Hf O Hf O O O O O O O Hf O Hf Hf O O O Hf O O O O O O Hf O O Hf O O O Hf O O O Hf O O O Hf O Hf O O O O O O O Hf Hf O Hf Hf O O O O Th O O Th O Th O Th O O O O", "tags": "000101010101000101100110101010011100000101101001111000110010110010111110122221212221221211212122211112212211221111111222222112211121212112212111111111111111", "positions_angstrom": [[4.192, 7.309, 6.278], [10.113, 2.678, 6.954], [5.676, 0.878, 5.156], [2.208, 5.732, 10.664], [7.445, 2.252, 6.661], [4.149, 4.468, 12.131], [2.158, 2.069, 6.432], [5.629, 5.382, 15.542], [2.629, 6.923, 6.05], [1.316, 2.837, 12.531], [1.363, 6.406, 8.378], [0.523, 6.49, 14.844], [7.486, 5.762, 8.612], [6.693, 7.176, 8.499], [5.198, 10.013, 5.975], [8.84, 0.853, 10.34], [8.448, 8.192, 6.411], [7.676, 5.341, 10.144], [3.414, 6.786, 12.698], [10.499, 6.681, 6.01], [5.989, 3.708, 5.288], [3.804, 2.544, 10.528], [1.091, 8.205, 10.559], [3.377, 1.341, 7.228], [1.712, 10.004, 12.499], [1.363, 6.176, 6.75], [9.208, 1.802, 13.1], [5.959, 2.256, 6.038], [6.521, 10.122, 16.789], [1.162, 3.162, 7.114], [6.44, 9.789, 6.996], [8.649, 5.931, 12.562], [1.066, 6.671, 9.973], [8.863, 1.981, 11.53], [8.837, 1.728, 7.258], [5.156, 6.067, 5.918], [8.263, 9.516, 8.814], [6.666, 4.734, 7.658], [5.213, 7.354, 9.116], [9.386, 9.396, 14.098], [4.788, 8.552, 5.372], [5.345, 2.007, 12.823], [4.69, 6.303, 10.214], [4.737, 2.256, 7.138], [7.526, 10.477, 10.871], [1.644, 3.34, 8.669], [6.424, 5.077, 6.064], [7.29, 9.066, 10.095], [8.664, 0.404, 13.822], [1.299, 2.473, 10.943], [1.03, 4.287, 13.174], [8.926, 6.031, 7.928], [8.643, 1.626, 8.866], [3.774, 10.405, 6.644], [4.173, 2.815, 12.104], [8.649, 6.336, 11.036], [4.245, 7.67, 7.875], [7.83, 5.786, 5.563], [5.685, 8.751, 9.926], [1.404, 4.589, 6.427], [9.873, 8.846, 12.643], [0.536, 9.4, 11.572], [8.938, 6.659, 6.418], [8.978, 0.225, 6.646], [0.343, 1.715, 13.221], [2.813, 1.052, 8.725], [10.122, 6.123, 10.408], [2.39, 2.324, 9.728], [10.217, 10.47, 10.588], [3.642, 5.865, 11.4], [8.044, 7.83, 10.82], [8.029, 9.513, 7.204], [5.922, 7.673, 17.334], [9.53, 1.584, 22.418], [4.282, 9.417, 21.317], [0.783, 7.978, 22.841], [6.031, 1.582, 22.418], [0.976, 3.044, 17.389], [9.53, 6.833, 22.417], [4.329, 10.0, 18.978], [2.532, 8.301, 21.024], [7.78, 9.42, 21.32], [2.531, 6.83, 22.414], [4.262, 4.565, 19.152], [0.778, 5.538, 22.783], [0.781, 4.167, 21.315], [9.45, 5.652, 18.552], [7.776, 5.54, 22.79], [2.404, 0.275, 18.646], [0.858, 9.584, 19.287], [7.782, 2.732, 22.844], [9.629, 9.198, 17.328], [6.031, 3.053, 21.028], [2.831, 2.371, 13.024], [7.782, 7.982, 22.844], [4.28, 7.979, 22.843], [7.779, 4.17, 21.318], [1.289, 2.14, 15.702], [7.818, 8.288, 17.052], [6.176, 0.351, 18.639], [7.715, 9.543, 19.159], [2.531, 3.05, 21.023], [4.279, 2.729, 22.842], [4.131, 8.386, 16.536], [7.776, 0.291, 22.792], [9.519, 0.331, 20.833], [2.444, 9.777, 16.913], [9.199, 6.685, 16.676], [0.783, 2.729, 22.842], [2.526, 0.326, 20.832], [2.486, 5.7, 18.716], [7.797, 6.872, 18.726], [3.92, 7.077, 18.523], [4.271, 3.15, 17.032], [8.146, 1.454, 18.372], [4.311, 9.616, 14.946], [5.692, 2.267, 18.229], [0.781, 9.417, 21.316], [9.53, 8.305, 21.029], [6.026, 0.33, 20.832], [0.778, 0.288, 22.785], [4.281, 4.168, 21.315], [2.527, 5.576, 20.831], [2.839, 2.181, 18.107], [5.896, 4.848, 17.139], [6.031, 6.83, 22.417], [6.025, 5.579, 20.831], [5.791, 6.136, 18.765], [6.8, 2.527, 15.833], [0.757, 6.786, 18.222], [4.281, 0.288, 22.788], [9.492, 3.988, 17.127], [6.032, 8.304, 21.029], [0.484, 1.406, 18.375], [9.518, 5.58, 20.832], [7.56, 3.122, 17.562], [9.588, 0.042, 18.774], [9.53, 3.055, 21.029], [2.531, 1.581, 22.415], [0.49, 7.822, 16.401], [4.28, 5.537, 22.787], [2.456, 7.352, 16.108], [7.773, 4.374, 19.165], [0.763, 4.372, 19.156], [9.199, 5.136, 14.462], [4.508, 4.246, 15.158], [2.502, 4.517, 17.0], [6.014, 0.852, 14.721], [0.29, 9.468, 14.99], [2.668, 5.684, 14.45], [8.701, 3.048, 13.926], [2.216, 0.386, 14.622], [4.15, 1.63, 15.736], [7.062, 5.494, 14.921], [4.714, 6.712, 15.359], [8.28, 8.606, 14.982]]}, "structure_after_r2SCAN": {"cell_angstrom": [10.5, 10.5, 28.0], "elements": "Si O O O O O O Si O Si O O Si O Si Si O O O O O O O Si O Si Si Si O Si O O Si O Si O O O Si Si O O O O O O Si Si O O O O O O Si Si O O O O O Si Si O O O O Si O Si O Si O Hf Hf O Hf Hf Hf O O Hf Hf O O Hf Hf O Hf O O O O O O O Hf O Hf Hf O O O Hf O O O O O O Hf O O Hf O O O Hf O O O Hf O O O Hf O Hf O O O O O O O Hf Hf O Hf Hf O O O O Th O O Th O Th O Th O O O O", "tags": "000101010101000101100110101010011100000101101001111000110010110010111110122221212221221211212122211112212211221111111222222112211121212112212111111111111111", "positions_angstrom": [[4.192, 7.309, 6.278], [10.113, 2.678, 6.954], [5.676, 0.878, 5.156], [2.192, 5.761, 10.665], [7.445, 2.252, 6.661], [4.116, 4.5, 12.101], [2.158, 2.069, 6.432], [5.784, 5.36, 15.295], [2.629, 6.923, 6.05], [1.335, 2.821, 12.476], [1.363, 6.406, 8.378], [0.806, 6.624, 14.676], [7.486, 5.762, 8.612], [6.693, 7.176, 8.499], [5.198, 10.013, 5.975], [8.838, 0.881, 10.328], [8.448, 8.192, 6.411], [7.684, 5.339, 10.138], [3.485, 6.858, 12.615], [10.499, 6.681, 6.01], [5.989, 3.708, 5.288], [3.823, 2.616, 10.444], [1.131, 8.258, 10.394], [3.377, 1.341, 7.228], [1.798, 10.039, 12.266], [1.363, 6.176, 6.75], [9.254, 1.814, 13.084], [5.959, 2.256, 6.038], [6.604, 10.055, 16.448], [1.162, 3.162, 7.114], [6.44, 9.789, 6.996], [8.696, 5.961, 12.52], [1.068, 6.695, 9.941], [8.848, 2.003, 11.528], [8.837, 1.728, 7.258], [5.156, 6.067, 5.918], [8.263, 9.516, 8.814], [6.666, 4.734, 7.658], [5.213, 7.354, 9.116], [9.459, 9.366, 13.907], [4.788, 8.552, 5.372], [5.374, 1.998, 12.646], [4.703, 6.259, 10.159], [4.737, 2.256, 7.138], [7.538, 10.481, 10.868], [1.644, 3.34, 8.669], [6.424, 5.077, 6.064], [7.28, 9.076, 10.083], [8.712, 0.383, 13.74], [1.312, 2.474, 10.901], [1.038, 4.258, 13.142], [8.926, 6.031, 7.928], [8.643, 1.626, 8.866], [3.774, 10.405, 6.644], [4.192, 2.848, 12.016], [8.649, 6.362, 11.003], [4.245, 7.67, 7.875], [7.83, 5.786, 5.563], [5.671, 8.754, 9.927], [1.404, 4.589, 6.427], [9.928, 8.879, 12.433], [0.584, 9.452, 11.385], [8.938, 6.659, 6.418], [8.978, 0.225, 6.646], [0.382, 1.662, 13.11], [2.813, 1.052, 8.725], [10.122, 6.177, 10.379], [2.4, 2.332, 9.696], [10.246, 10.54, 10.462], [3.648, 5.903, 11.344], [8.007, 7.837, 10.812], [8.029, 9.513, 7.204], [6.08, 7.626, 17.087], [9.634, 1.515, 22.05], [4.386, 9.348, 20.949], [0.887, 7.909, 22.474], [6.135, 1.513, 22.051], [1.131, 2.976, 17.116], [9.634, 6.764, 22.049], [4.432, 9.909, 18.476], [2.636, 8.232, 20.657], [7.884, 9.351, 20.952], [2.635, 6.761, 22.046], [4.34, 4.491, 18.779], [0.882, 5.469, 22.416], [0.885, 4.098, 20.948], [9.603, 5.597, 18.251], [7.88, 5.471, 22.422], [2.488, 0.214, 18.31], [0.944, 9.518, 18.928], [7.886, 2.663, 22.476], [9.732, 9.197, 17.01], [6.135, 2.984, 20.661], [2.863, 2.392, 12.939], [7.886, 7.912, 22.477], [4.384, 7.91, 22.475], [7.883, 4.101, 20.95], [1.312, 1.969, 15.488], [7.974, 8.208, 16.767], [6.298, 0.317, 18.272], [7.835, 9.517, 18.812], [2.635, 2.981, 20.655], [4.383, 2.66, 22.475], [4.286, 8.328, 16.42], [7.88, 0.222, 22.425], [9.623, 0.262, 20.465], [2.368, 9.568, 16.62], [9.418, 6.68, 16.414], [0.887, 2.66, 22.474], [2.63, 0.257, 20.464], [2.645, 5.73, 18.286], [7.955, 6.806, 18.436], [4.154, 7.052, 18.45], [4.469, 3.045, 16.695], [8.28, 1.4, 17.872], [4.354, 9.494, 14.773], [5.834, 2.228, 17.986], [0.885, 9.348, 20.948], [9.634, 8.236, 20.661], [6.13, 0.261, 20.465], [0.882, 0.219, 22.418], [4.385, 4.099, 20.948], [2.631, 5.507, 20.463], [2.988, 2.083, 17.762], [6.017, 4.787, 16.866], [6.135, 6.761, 22.05], [6.129, 5.51, 20.463], [5.952, 6.063, 18.478], [6.628, 2.466, 15.601], [0.822, 6.783, 18.103], [4.385, 0.218, 22.42], [9.63, 3.977, 16.781], [6.136, 8.234, 20.661], [0.637, 1.402, 18.207], [9.622, 5.511, 20.464], [7.693, 3.105, 17.155], [9.693, 0.047, 18.426], [9.634, 2.985, 20.661], [2.635, 1.512, 22.048], [0.748, 7.879, 16.29], [4.384, 5.468, 22.419], [2.673, 7.053, 16.334], [7.878, 4.28, 18.811], [0.915, 4.331, 18.802], [9.421, 5.2, 14.356], [4.688, 4.223, 14.86], [2.626, 4.402, 16.622], [6.049, 0.708, 14.446], [0.37, 9.433, 14.755], [2.818, 5.622, 14.333], [8.825, 3.041, 13.983], [2.292, 0.285, 14.384], [4.18, 1.522, 15.418], [7.264, 5.499, 14.804], [4.843, 6.681, 15.156], [8.355, 8.511, 14.711]]}, "run_times": ["melt and quench of 2 cells with the learned potential PET-MAD, 64 runs (156 atoms): 2,173 to 4,870 s each on 4 vCPUs (AMD EPYC, Intel Xeon).", "r²SCAN relaxation, 128 runs (156 atoms): 116 to 802 s each on 16 vCPUs (AMD EPYC, Intel Xeon).", "HSE06 single point, 4 runs (156 atoms): 356 to 681 s each on 16 vCPUs (AMD EPYC, Intel Xeon)."]}